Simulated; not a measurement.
{"formula": "La2MgAg3", "space_group": "P-3m1", "property": "Bader charges", "method": {"name": "r²SCAN, with Bader's analysis of the density", "program": "our DFT code", "known_error": "In our tests on over 100 crystals, our DFT code's and VASP's mean charges of an element differed by 0.01 e in the median, and by about 0.3 e at most, in perchlorates, where our DFT code's match a calculation with all the electrons."}, "notes": ["Sites are numbered by element in the order of the structure's list, and are given only where an element's atoms differ by 0.05 e or more.", "A Bader charge is not an oxidation state: in a salt it's usually smaller, and in an alloy it also counts how the atoms share the space.", "Our own script averages the atoms' charges, and gives any maximum of the density on a bond between two like atoms of a non-metal or metalloid to those atoms.", "Electrons between the atoms, as in an electride, count as an atom's unless the density has a maximum there."], "values": {"mean_charges_e": {"La": 1.36, "Mg": 1.32, "Ag": -1.35}, "charges_of_unlike_sites_e": {"La1": 1.33, "La2": 1.41, "La3": 1.35}, "mean_basin_volumes_Å3": {"La": 23.8, "Mg": 9.5, "Ag": 31.1}}, "structure": {"cell": {"a": 5.236, "c": 12.664}, "sites": [["La", "1a", 0, 0, 0], ["La", "1b", 0, 0, 0.5], ["La", "2d", "1/3", "2/3", 0.1814], ["Mg", "2d", "1/3", "2/3", 0.6611], ["Ag", "2c", 0, 0, 0.2526], ["Ag", "2d", "1/3", "2/3", 0.4304], ["Ag", "2d", "1/3", "2/3", 0.8948]], "relaxed_in": "r²SCAN", "starting_structure": "a calculated one from the Alexandria database"}, "ground_state": {"method": "r²SCAN", "program": "our DFT code", "energy_above_hull_meV_per_atom": 42, "magnetic_order": "none"}, "run_times": {"this_property": ["Our DFT code, r²SCAN single point with Bader charges (12 atoms, 400 k-points): 16 s on 16 vCPUs (AMD EPYC)."]}}